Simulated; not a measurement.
{"formula": "Ca3SnO", "space_group": "Pm-3m", "property": "band gap under pressure", "method": {"name": "r²SCAN, from cells of slightly less and more volume with the shape and atoms relaxed, at 0 K", "program": "dft", "known_error": "In our tests of r²SCAN on nine mostly stiff crystals without moments, the gap's dE/d ln V was on average 1.0 eV from the measured one and its dE/dP 7 meV per GPa, though a soft crystal's error per GPa can be many times that."}, "notes": ["The remaining notes are on the crystal's structure and ground state.", "With spin–orbit coupling a gap in r²SCAN is usually too narrow, so it needn't be nearer the real one than the gap without."], "caution": "Some of these results are doubtful; see the notes after them.", "values": {"gap_slope_with_pressure_meV_per_GPa": -27.3, "gap_slope_with_log_volume_eV": 1.65, "least_direct_gap_slope_with_log_volume_eV": 1.65, "hydrostatic_bulk_modulus_GPa": 60.4}, "structure": {"cell": {"a": 4.817}, "sites": [["Ca", "3c", 0, 0.5, 0.5], ["Sn", "1a", 0, 0, 0], ["O", "1b", 0.5, 0.5, 0.5]], "relaxed_in": "r²SCAN", "starting_structure": "a measured one from the Crystallography Open Database"}, "ground_state": {"method": "r²SCAN", "program": "dft", "energy_above_hull_meV_per_atom": 0, "band_gap_eV": 0.14, "band_gap_with_spin_orbit_eV": 0.0, "magnetic_order": "none"}, "notes_on_the_results": {"notes": ["With 1% less and more volume (steps of 0.01 in ln V), and the shape and atoms relaxed, the pressure changes by +0.62 and −0.59 GPa, which is a bulk modulus of 60.4 GPa.", "The r²SCAN gap changes by −17 meV when squeezed and by +16 meV when stretched, so dE/d ln V is 1.65 eV and dE/dP is −27.3 meV per GPa.", "The gap stays direct, so the least direct gap has nearly the same slope.", "Spin–orbit coupling closes the gap in r²SCAN, so these values, which leave it out, may be far off.", "The remaining notes are on the crystal's structure and ground state.", "In r²SCAN, a gap as narrow as this crystal's is often half the real one, or less."]}, "run_times": {"this_property": ["r²SCAN relaxation in a fixed cell, 3 runs (5 atoms, 500 k-points, 1 step): 4 s each on 4 vCPUs (AMD EPYC), summing to 12 s.", "r²SCAN single point with band energies, 2 runs (5 atoms, 256 k-points, bands at 72 k-points): 3 to 4 s each on 4 vCPUs (AMD EPYC).", "Together these used 76 vCPU-seconds."]}}